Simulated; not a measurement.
{"formula": "Bi4Ru2O11", "space_group": "P-1", "property": "lattice thermal conductivity", "of": {"temperature_K": 300}, "method": {"name": "the phonons' Boltzmann equation with three-phonon, four-phonon and isotope scattering but none by spins, and wave-like tunnelling between branches, on forces from r²SCAN", "program": "The DFT code, phono3py 4.13 and FourPhonon 1.3, with our own scripts for the force constants", "known_error": "In our test of r²SCAN near 300 K on 7 crystals with such strongly damped phonons, it was typically a factor of 1.4 from the measured value, and mostly too low. None of those was a metal or a magnet, or held hydrogen."}, "notes": ["The crystal is taken as perfectly ordered, and any mixing of its elements on one kind of site, as in a solid solution, would usually lower the conductivity, and greatly if their masses differ widely.", "The conductivity is a mean over directions, for the perfect lattice as it is at 0 K, whether or not that survives to this temperature.", "The force constants were fitted to the forces in 70 randomly displaced supercells, with Born charges found by perturbation theory with PBEsol+U, on the crystal as relaxed in that, with a U of 3.5 eV on Ru.", "The forces are those of the antiferromagnetic state that was calculated, at 0 K. Heat that the spins carry is left out, and so is their scattering of phonons. That scattering would lower the lattice's part, above all where the spins are disordered. In our test at 300 K, MnF₂, MnO and MnTe, and NiO and Fe₂O₃ with a U, came out at 0.7 to 1.4 times their measured conductivities, but Cr₂O₃ at 3.4 times.", "The strongest bonds set the cubic forces' share, which says little of a loosely held atom.", "The carriers' medians are weighted by the heat that each mode carries, and that of the free path needn't be the product of the other two. These medians follow whichever modes still carry the heat, so more scattering can raise them.", "Branches are counted from the lowest at each wavevector.", "The phonons' mesh has 175 wavevectors, and a listed mode's share of the heat is that of all its equivalent wavevectors together. The modes nearest Γ also stand for the longer waves that the mesh misses, so their shares, and those of the lowest frequencies, depend on the mesh.", "Tunnelling between branches is in the conductivity, and is left out of the shares of the heat and of the medians.", "An element's sites are numbered in the order in which the structure lists them.", "The heat capacity and the diffusivity too are the vibrations' alone.", "Wavevectors q are in the reciprocal axes of the conventional cell.", "The vibrations are calculated without spin–orbit coupling, which can shift them with such heavy atoms.", "The remaining notes are on the crystal's structure and ground state.", "The magnetic orders were compared without spin–orbit coupling, which is strong on Ru, and can change which is lowest.", "r²SCAN can choose the wrong magnetic order, or give one to a crystal that really has none."], "caution": "Some of these results are doubtful; see the notes after them.", "structure": {"cell": {"a": 6.494, "b": 7.497, "c": 9.854, "alpha": 79.18, "beta": 88.64, "gamma": 89.96}, "sites": [["Bi", "2i", 0.0232, 0.0493, 0.3218], ["Bi", "2i", 0.1026, 0.5476, 0.3318], ["Bi", "2i", 0.2558, 0.3739, 0.0183], ["Bi", "2i", 0.253, 0.8753, 0.0216], ["Ru", "2i", 0.431, 0.2041, 0.6857], ["Ru", "2i", 0.4347, 0.7032, 0.6885], ["O", "2i", 0.0371, 0.0882, 0.1052], ["O", "2i", 0.0831, 0.6142, 0.1139], ["O", "2i", 0.1404, 0.2465, 0.6502], ["O", "2i", 0.1391, 0.668, 0.6744], ["O", "2i", 0.2725, 0.2744, 0.268], ["O", "2i", 0.2764, 0.8449, 0.2659], ["O", "2i", 0.3481, 0.946, 0.7167], ["O", "2i", 0.3865, 0.1825, 0.8858], ["O", "2i", 0.4093, 0.6328, 0.896], ["O", "2i", 0.5044, 0.5428, 0.3267], ["O", "2i", 0.492, 0.7866, 0.5011]], "relaxed_in": "r²SCAN", "starting_structure": "a guess, made by putting other elements into another crystal's structure, and relaxing or resizing it with learned potentials"}, "values": {"conductivity_W_per_m_K": 1.8, "conductivity_by_axis_W_per_m_K": {"a": 1.9, "b": 2.2, "c": 1.5}, "principal_conductivities_W_per_m_K": [1.4, 2.0, 2.2], "isotopically_pure_conductivity_W_per_m_K": 1.8, "conductivity_in_100_nm_grains_W_per_m_K": 1.6, "conductivity_by_axis_within_one_100_nm_grain_W_per_m_K": {"a": 1.5, "b": 1.9, "c": 1.3}, "frequency_below_which_heat_is_carried_in_100_nm_grains_cm-1": {"50%": 43, "90%": 291}, "percent_of_heat_by_the_lowest_three_branches_in_100_nm_grains": 57, "lattice_thermal_diffusivity_mm2_per_s": 0.76, "isochoric_heat_capacity_MJ_per_m3_K": 2.44, "heat_carriers": {"median_free_path_nm": 22, "median_speed_km_per_s": 2.0, "median_lifetime_ps": 10, "percent_of_heat_capacity_that_carries_half_the_heat": 0.44}, "frequency_below_which_heat_is_carried_cm-1": {"50%": 34, "90%": 236}, "percent_of_heat_by_frequency_cm-1": {"0 to 50": 66, "50 to 100": 13, "100 to 150": 6, "150 to 200": 3, "200 to 250": 2, "250 to 300": 2, "300 to 350": 2, "350 to 400": 1, "over 400": 5}, "percent_of_heat_by_branch": {"1": 29, "2": 26, "3": 11, "4": 2, "5": 1, "6": 1, "7 to 102": 30}, "modes_that_carry_the_most_heat": [{"branch": 3, "at": "q = (1/7, 0, 0)", "equivalent_wavevectors": 2, "frequency_cm-1": 34, "speed_km_per_s": 4.3, "lifetime_ps": 14, "percent_of_heat": 3.9}, {"branch": 1, "at": "q = (0, 1/5, 0)", "equivalent_wavevectors": 2, "frequency_cm-1": 19, "speed_km_per_s": 2.3, "lifetime_ps": 36, "percent_of_heat": 3.5}, {"branch": 1, "at": "q = (1/7, 0, 0)", "equivalent_wavevectors": 2, "frequency_cm-1": 14, "speed_km_per_s": 2.2, "lifetime_ps": 50, "percent_of_heat": 3.5}, {"branch": 2, "at": "q = (1/7, 0, 0)", "equivalent_wavevectors": 2, "frequency_cm-1": 22, "speed_km_per_s": 2.7, "lifetime_ps": 30, "percent_of_heat": 3.2}, {"branch": 2, "at": "q = (0, 0, 1/5)", "equivalent_wavevectors": 2, "frequency_cm-1": 13, "speed_km_per_s": 1.8, "lifetime_ps": 67, "percent_of_heat": 2.9}, {"branch": 2, "at": "q = (0, 1/5, 0)", "equivalent_wavevectors": 2, "frequency_cm-1": 26, "speed_km_per_s": 2.6, "lifetime_ps": 21, "percent_of_heat": 2.6}, {"branch": 3, "at": "q = (0, 0, 1/5)", "equivalent_wavevectors": 2, "frequency_cm-1": 31, "speed_km_per_s": 3.8, "lifetime_ps": 12, "percent_of_heat": 2.3}, {"branch": 1, "at": "q = (0, 0, 1/5)", "equivalent_wavevectors": 2, "frequency_cm-1": 11, "speed_km_per_s": 1.7, "lifetime_ps": 56, "percent_of_heat": 2.2}], "heat_capacity_weighted_anharmonic_linewidth_percent_of_frequency": 4.2, "cubic_forces_at_classical_thermal_displacements_percent_of_harmonic": 15, "four_phonon_percent_of_heat_carrying_phonons_scattering": 10, "tunnelling_percent_of_conductivity": 35}, "ground_state": {"method": "r²SCAN", "program": "dft", "energy_above_hull_meV_per_atom": 2, "magnetic_order": "antiferromagnetic"}, "notes_on_the_results": {"notes": ["The direction of the lowest principal value lies 20° from the normal to a and b.", "The conductivity would be 8% higher without four-phonon scattering, and unchanged in the relaxation-time approximation.", "Our own correction for the longest sound waves, which phono3py's mesh samples poorly, gives 12% of the conductivity.", "The grains' walls are taken to scatter every phonon. The conductivity in grains includes 0.65 W/(m K) of tunnelling, which was calculated again with the walls' scattering added to the modes' widths. The values by axis within one grain include tunnelling.", "Tunnelling isn't calculated again for the mean values without four-phonon scattering and with one isotope of each element, but is held at 0.65 W/(m K).", "By the fitted force constants, the lowest optical mode at Γ is 45 cm⁻¹, with 92% of its kinetic energy on Bi (49% on Bi1 and 24% on Bi4); and the lowest mode of the waves that double the cell, at q = (0, 0, 1/2), is 20 cm⁻¹, with 77% of its kinetic energy on Bi (25% on Bi1 and 19% on Bi3), 11% on Ru and 11% on O. Under 40 cm⁻¹ the fit can be off by tens of cm⁻¹, and can hide a weak instability. A mode can be low because its atoms are heavy, so these shares needn't show which atom is held most loosely.", "At 300 K its phonons are strongly damped. Heat then also shifts their frequencies, which is left out, and can change the value by a third or more.", "A separate calculation of its harmonic spectrum, by frozen waves, found no imaginary mode at its own wavevectors.", "The remaining notes are on the crystal's structure and ground state.", "The ground state's band edges weren't searched for again with spin–orbit coupling, so its gap with that may be too wide.", "Without a U, the gap in r²SCAN of a compound with moments on an open d shell can be several times too narrow."]}, "run_times": {"this_property": ["Drawing of randomly displaced supercells: 18 s on 4 vCPUs (AMD EPYC).", "r²SCAN single point, 30 runs (spin-polarised): from 8.8 min (340 atoms, 2×2×2 k-mesh) to 38 min (340 atoms, 18 k-points) on 32 vCPUs (Intel Xeon), summing to 8.3 h.", "r²SCAN single point, 44 runs (spin-polarised): from 2.5 min (204 atoms, 2×2×2 k-mesh) to 29 min (340 atoms, 6 k-points) on 16 vCPUs, summing to 7.5 h.", "PBEsol+U single point, 8 runs (68 atoms, spin-polarised): from 18 s (12 k-points) to 90 s (64 k-points) on 16 vCPUs, summing to 5.0 min.", "PBEsol+U search for the lowest filling of the orbitals (68 atoms, 4 k-points, spin-polarised, light settings): 62 s on 16 vCPUs (AMD EPYC).", "PBEsol+U relaxation (68 atoms, 24 k-points, spin-polarised, 7 steps): 2.0 min on 16 vCPUs (Intel Xeon).", "PBEsol+U single point with band energies, 3 runs (68 atoms, 48 k-points, spin-polarised): from 2.9 min (bands at 15 k-points) to 3.0 min (bands at 116 k-points) on 16 vCPUs, summing to 8.7 min.", "PBEsol+U DFPT permittivity and Born charges with their ground state (68 atoms, 48 k-points, further k-points of its own for the field's response, spin-polarised): 48 min on 16 vCPUs (Intel Xeon).", "phono3py and FourPhonon, phonon Boltzmann transport with three-phonon scattering and randomly sampled four-phonon processes, after a fit of force constants to given forces (34 atoms, 175 three-phonon q-points): 28 min on 32 vCPUs (AMD EPYC).", "Together these used 418 vCPU-hours."]}}